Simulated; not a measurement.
{"formula": "La2Rh6Sb", "space_group": "C2/m", "property": "orbital make-up of the electronic states", "method": {"name": "r²SCAN, with Löwdin's projections of the states", "program": "our DFT code", "known_error": "In our tests on 61 crystals, our DFT code and VASP agreed within 0.05 eV on a centre and 1 point on a share nine times in ten, but another choice of orbitals often changes a share by 10 to 60% of itself, and typically moves a centre by 0.1 eV, or by 0.3 for an early metal's d and 0.7 for a metal's p."}, "notes": ["Our DFT code projects the states on free atoms' orbitals, made orthogonal by Löwdin's method, and our own script averages over energy, so counts and shares are approximate.", "A shell's centre is the mean energy of the middle 80% of its filled states, over all its element's atoms, and its marks are the means around their 10% and 90% points. Its count includes its share of the bonds, so a formally empty shell has one too.", "Energies are from the Fermi level, and states are counted down to −12 eV, or −17 for La 5d, Sb 5s and Sb 5p. A shell may have gaps between its marks, so its centre is a mean and needn't be a level. Weight in a distant band can pull a mark far out, and the centre too.", "Densities of states are of both spins, and are converged to about 5%, except beside narrow peaks and in dips. Those at the Fermi level are averaged over about 0.1 eV, so beside a steep edge they take in its tail.", "The rest of the states lies in shells that aren't named, such as most elements' outer s, or in no orbital, as between the atoms. Most metals' empty p shells aren't projected on, so their neighbours' counts and shares take in part of that weight.", "The d shell of La is wide enough to take in part of the neighbours' states, so its weight in the filled states and at the Fermi level can be too high.", "The f shell of La is empty in the free atom, so its count is mixed in from other states, and its weight in the filled states and at the Fermi level depends much on the projection.", "These states are calculated without spin–orbit coupling, which would split Sb 5p."], "structure": {"cell": {"a": 9.719, "b": 5.648, "c": 6.393, "beta": 103.72}, "sites": [["La", "4i", 0.3632, 0, 0.1842], ["Rh", "4i", 0.1114, 0, 0.6626], ["Rh", "8j", 0.1431, 0.259, 0.3263], ["Sb", "2a", 0, 0, 0]], "relaxed_in": "r²SCAN", "starting_structure": "a calculated one from the Alexandria database"}, "values": {"filled_shells": {"La 5d": {"electrons_per_atom": 2.1, "centre_eV": -2.55, "lower_mark_eV": -5.4, "upper_mark_eV": -0.7}, "La 4f": {"electrons_per_atom": 0.2, "centre_eV": -1.72, "lower_mark_eV": -3.8, "upper_mark_eV": -0.4}, "Rh 4d": {"electrons_per_atom": 8.3, "centre_eV": -2.36, "lower_mark_eV": -4.2, "upper_mark_eV": -0.6}, "Sb 5s": {"electrons_per_atom": 1.4, "centre_eV": -10.5, "lower_mark_eV": -10.7, "upper_mark_eV": -6.7}, "Sb 5p": {"electrons_per_atom": 3.2, "centre_eV": -4.1, "lower_mark_eV": -5.7, "upper_mark_eV": -1.4}}, "states_at_the_fermi_level_per_eV_per_atom": 0.91, "mean_states_per_eV_per_atom_in_ranges_from_the_fermi_level": {"−1.5 to 0 eV": 1.31, "−0.3 to 0 eV": 1.0, "0 to 0.3 eV": 0.75, "0 to 1.5 eV": 0.57}, "shares_at_the_fermi_level_percent": {"Rh 4d": 83, "La 5d": 6, "Sb 5p": 2, "La 4f": 1, "the rest": 7}, "states_at_the_fermi_level_per_eV_per_atom_of_its_element": {"La 5d": 0.25, "La 4f": 0.055, "Rh 4d": 1.12, "Sb 5s": 0.032, "Sb 5p": 0.19}}, "ground_state": {"method": "r²SCAN", "program": "our DFT code", "energy_above_hull_meV_per_atom": 37, "magnetic_order": "none"}, "notes_on_the_results": {"notes": ["Within 1.5 eV of the Fermi level the density of states, per eV and atom and averaged over about 0.1 eV, is highest (1.68) at −1.35 eV. Within 1.5 eV of the Fermi level it is lowest (0.35) at +1.35 eV."]}, "run_times": {"this_property": ["Our DFT code, r²SCAN single point with density of states (9 atoms, 384 k-points, 2,156-point k-mesh for the density of states): 68 s on 16 vCPUs (AMD EPYC)."]}}